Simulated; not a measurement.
{"formula": "CaPtSn2", "space_group": "Cmcm", "property": "Bader charges", "method": {"name": "r²SCAN, with Bader's analysis of the density", "program": "our DFT code", "known_error": "In our tests on over 100 crystals, our DFT code's and VASP's mean charges of an element differed by 0.01 e in the median, and by about 0.3 e at most, in perchlorates, where our DFT code's match a calculation with all the electrons."}, "notes": ["A Bader charge is not an oxidation state: in a salt it's usually smaller, and in an alloy it also counts how the atoms share the space.", "Our own script averages the atoms' charges, and gives any maximum of the density on a bond between two like atoms of a non-metal or metalloid to those atoms.", "Electrons between the atoms, as in an electride, count as an atom's unless the density has a maximum there.", "The values leave out spin–orbit coupling."], "caution": "The crystal's structure or ground state is in some doubt; see the notes after the results.", "structure": {"cell": {"a": 4.386, "b": 11.175, "c": 7.549}, "sites": [["Ca", "4c", 0, 0.0697, 0.25], ["Pt", "4c", 0, 0.7959, 0.25], ["Sn", "8f", 0, 0.3574, 0.0441]], "relaxed_in": "r²SCAN", "starting_structure": "a calculated one from the Open Quantum Materials Database"}, "values": {"mean_charges_e": {"Ca": 1.39, "Pt": -1.49, "Sn": 0.05}, "mean_basin_volumes_Å3": {"Ca": 14.4, "Pt": 26.8, "Sn": 25.6}}, "ground_state": {"method": "r²SCAN", "program": "our DFT code", "energy_above_hull_meV_per_atom": 7, "magnetic_order": "none"}, "notes_on_the_results": {"notes": ["The remaining notes are on the crystal's structure and ground state.", "Learned potentials relaxed some other structures of this formula and put them higher, and DFT didn't calculate them, so one may still be lower."]}, "run_times": {"this_property": ["Our DFT code, r²SCAN single point with Bader charges (8 atoms, 540 k-points): 29 s on 4 vCPUs (AMD EPYC)."]}}